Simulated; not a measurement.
{"formula": "VCo2Al3", "space_group": "P4/mmm", "property": "orbital make-up of the electronic states", "method": {"name": "r²SCAN, with Löwdin's projections of the states", "program": "our DFT code", "known_error": "In our tests on 61 crystals, our DFT code and VASP agreed within 0.05 eV on a centre and 1 point on a share nine times in ten, but another choice of orbitals often changes a share by 10 to 60% of itself, and typically moves a centre by 0.1 eV, or by 0.3 for an early metal's d and 0.7 for a metal's p."}, "notes": ["Our DFT code projects the states on free atoms' orbitals, made orthogonal by Löwdin's method, and our own script averages over energy, so counts and shares are approximate.", "A shell's centre is the mean energy of the middle 80% of its filled states, over all its element's atoms, and its marks are the means around their 10% and 90% points. Its count includes its share of the bonds, so a formally empty shell has one too.", "Energies are from the Fermi level, and states are counted down to −12 eV, or −17 for V 3d and Al 3p. A shell may have gaps between its marks, so its centre is a mean and needn't be a level. Weight in a distant band can pull a mark far out, and the centre too.", "Densities of states are of both spins, and are converged to about 5%, except beside narrow peaks and in dips. Those at the Fermi level are averaged over about 0.1 eV, so beside a steep edge they take in its tail.", "The rest of the states lies in shells that aren't named, such as most elements' outer s, or in no orbital, as between the atoms. Most metals' empty p shells aren't projected on, so their neighbours' counts and shares take in part of that weight.", "The remaining notes are on the crystal's structure and ground state.", "r²SCAN puts the magnetic metals Cr, Fe and Co too low in energy beside many of their compounds, so one that has been made can seem unstable, most of all where that element is among its competing phases.", "r²SCAN can give a metal moments that are too large, or that the real one lacks, and can choose the wrong order."], "values": {"filled_shells": {"V 3d": {"electrons_per_atom": 4.0, "centre_eV": -1.6, "lower_mark_eV": -3.6, "upper_mark_eV": -0.4}, "Co 3d": {"electrons_per_atom": 8.1, "centre_eV": -1.91, "lower_mark_eV": -3.9, "upper_mark_eV": -0.8}, "Al 3p": {"electrons_per_atom": 2.3, "centre_eV": -3.99, "lower_mark_eV": -7.9, "upper_mark_eV": -1.3}}, "states_at_the_fermi_level_per_eV_per_atom": 0.32, "mean_states_per_eV_per_atom_in_ranges_from_the_fermi_level": {"−1.5 to 0 eV": 1.14, "−0.3 to 0 eV": 0.43, "0 to 0.3 eV": 0.23, "0 to 1.5 eV": 0.48}, "shares_at_the_fermi_level_percent": {"Co 3d": 39, "V 3d": 33, "Al 3p": 17, "the rest": 11}, "states_at_the_fermi_level_per_eV_per_atom_of_its_element": {"V 3d": 0.64, "Co 3d": 0.37, "Al 3p": 0.11}}, "structure": {"cell": {"a": 2.759, "c": 9.885}, "sites": [["V", "1a", 0, 0, 0], ["Co", "2g", 0, 0, 0.3495], ["Al", "1d", 0.5, 0.5, 0.5], ["Al", "2h", 0.5, 0.5, 0.2009]], "relaxed_in": "r²SCAN", "starting_structure": "a calculated one from the Alexandria database"}, "ground_state": {"method": "r²SCAN", "program": "our DFT code", "energy_above_hull_meV_per_atom": 19, "magnetic_order": "antiferromagnetic"}, "notes_on_the_results": {"notes": ["Within 1.5 eV of the Fermi level the density of states, per eV and atom and averaged over about 0.1 eV, is highest (1.92) at −1.10 eV. It stays above half of that from −2.12 to −0.78 eV, which reaches beyond those 1.5 eV. Within 1.5 eV of the Fermi level it is lowest (0.20) at +0.25 eV."]}, "run_times": {"this_property": ["Our DFT code, r²SCAN single point with density of states (12 atoms, 324 k-points, 2,023-point k-mesh for the density of states, spin-polarised): 19 s on 16 vCPUs (AMD EPYC)."]}}